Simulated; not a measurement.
{"formula": "AgCd2GaSe4", "space_group": "Pmn2_1", "property": "spontaneous polarisation and its reversal", "method": {"name": "r²SCAN+rVV10, with a search for a non-polar structure from which the Berry phase could be followed, at 0 K", "program": "The DFT code, with our own scripts for that search", "known_error": "In our tests on eight crystals a second program repeated the reference's energy within about 4 meV per atom, but those references all had sound paths to their crystals, and lay less than 200 meV per atom above them."}, "notes": ["The reference was relaxed with its symmetry held, and is given with its own axes, origin and order of sites.", "The search went on to far references, which take a large shear, or a shift of over 1.2 Å for some atom or 0.56 Å as a root mean square.", "Of five far references that were found, DFT was given only the two that a learned potential, PET-OMat, chose after relaxing each itself. No value here is the potential's.", "References were sought only in the crystal's primitive cell. An antipolar order that needs a larger cell wasn't tried, and could lie far lower, even below the crystal.", "The remaining notes are on the crystal's structure and ground state.", "r²SCAN+rVV10 puts Cu's and Ag's filled d levels too high, so such a compound's gap is typically 0.6 to 1.1 eV too narrow, and can close."], "caution": "Some of these results are doubtful; see the notes after them.", "structure": {"cell": {"a": 8.481, "b": 7.217, "c": 6.912}, "sites": [["Ag", "2a", 0, 0.1579, 0], ["Cd", "4b", 0.2466, 0.3252, 0.495], ["Ga", "2a", 0, 0.8228, 0.4997], ["Se", "2a", 0, 0.1367, 0.6183], ["Se", "2a", 0, 0.822, 0.1513], ["Se", "4b", 0.2369, 0.6744, 0.6128]], "relaxed_in": "r²SCAN+rVV10", "starting_structure": "a calculated one from the Open Quantum Materials Database"}, "values": {"spontaneous_polarisation_μC_per_cm2": null, "switching_barrier_upper_bound_meV_per_atom": null, "polar_well_depth_upper_bound_meV_per_atom": null, "ideal_switching_field_upper_bound_MV_per_cm": null, "reference_energy_above_the_crystal_meV_per_atom": 143, "reference_structure": {"space_group": "Pmmn", "origin_choice": 2, "cell": {"a": 5.872, "b": 9.253, "c": 7.503}, "sites": [["Ag", "2a", 0.25, 0.25, 0.1566], ["Cd", "4e", 0.25, 0.5082, 0.6683], ["Ga", "2b", 0.25, 0.75, 0.1777], ["Se", "2a", 0.25, 0.25, 0.8062], ["Se", "2b", 0.25, 0.75, 0.8557], ["Se", "4e", 0.25, 0.5158, 0.3146]]}}, "ground_state": {"method": "r²SCAN+rVV10", "program": "dft", "energy_above_hull_meV_per_atom": 2, "magnetic_order": "none"}, "notes_on_the_results": {"notes": ["No firm polarisation or barrier is given. The reference is a non-polar structure halfway to the reversed crystal, but it has no gap, or one under 0.15 eV, in r²SCAN+rVV10 (whose gaps are usually too narrow). Followed across the little gap that is left, its path gives a polarisation of 52.3 μC/cm² along −c and a barrier of 143 meV per atom, which are too unsure to be given as values. Each atom is taken straight to a nearby place of its kind in the reversed copy, so routes on which a group turns far, and most on which layers slide, aren't tried.", "With no firm path to it, a reference this high says little of how firmly the crystal is polar, and no depth is given for the polar well.", "A far one, in space group I4/mmm, lies 122 meV per atom above the crystal. It gives no polarisation, since it has no gap, or one under 0.15 eV, in r²SCAN+rVV10 (whose gaps are usually too narrow).", "A far one, in space group Pmna, lies 270 meV per atom above the crystal. It gives no polarisation, since it has no gap, or one under 0.15 eV, in r²SCAN+rVV10 (whose gaps are usually too narrow)."]}, "run_times": {"this_property": ["r²SCAN+rVV10 relaxation, 7 runs (16 atoms): from 12 s (54 k-points, 2 steps) to 41 s (48 k-points, 15 steps) on 16 vCPUs (AMD EPYC), summing to 3.2 min.", "r²SCAN+rVV10 single point, 2 runs (16 atoms): 13 s (96 k-points) and 18 s (240 k-points) on 16 vCPUs (AMD EPYC).", "r²SCAN+rVV10 single point with band energies, 2 runs (16 atoms, 60 k-points): 13 s (bands at 18 k-points) and 20 s (bands at 88 k-points) on 16 vCPUs (AMD EPYC).", "r²SCAN+rVV10 single point with Berry-phase polarisation, 7 runs (16 atoms, 80 k-points): 39 to 54 s each on 4 vCPUs (AMD EPYC), summing to 5.5 min.", "The learned potential PET-OMat, screening of polarisation-switching paths (16 atoms, 5 paths): 26 s on 4 vCPUs (AMD EPYC).", "Together these used 92 vCPU-minutes."]}}